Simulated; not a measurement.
{"formula": "Sc5SiO5", "space_group": "C2/m", "property": "surface energy and work function", "of": {"face": "(2 0 -1)", "terminations": ["half a plane of Sc, with O at 0.12 Å beneath it as cut", "half a plane of Sc, with Sc2O3 at 2.00 Å beneath it as cut"]}, "method": {"name": "r²SCAN on a slab", "program": "dft", "known_error": "In our r²SCAN tests, work functions were 0.2 eV too low on average and up to 0.7 (37 faces of 16 crystals), and five elements' mean surface energies within 21% of measurement; compounds' are untested."}, "notes": ["The surface stress is rough: in our test on one face of a metal, it went from 0.8 to 1.9 N/m with the mesh and the thickness.", "The cut leaves half of one plane on each side, and a face that ends in a whole plane can have very different values.", "The cut breaks 12.9 Sc–O (2.03 to 2.55 Å) and 4.8 Sc–Si (2.48 to 2.54 Å) bonds per nm², for the two new faces together.", "The slab's two sides differ, so its energy and stress are their means, and any pair of numbers is in the order of the terminations.", "The slab is bare and stoichiometric. A learned potential (PET-OMat) chose its cut and starting positions, from which r²SCAN relaxed it, with its middle held. A reconstruction may have been missed, and no other thickness was tried."], "caution": "Some of these results are doubtful; see the notes after them.", "values": {"mean_surface_energy_J_per_m2": null, "work_function_eV": [4.7, 2.54], "mean_tensile_surface_stress_averaged_over_directions_N_per_m": 1.3, "outer_atoms_move_out_from_slab_middle_A": [{"Sc": -0.7}, {"Sc": -1.55}]}, "structure": {"cell": {"a": 11.006, "b": 4.728, "c": 6.757, "beta": 116.22}, "sites": [["Sc", "2a", 0, 0, 0], ["Sc", "4i", 0.2799, 0, 0.6656], ["Sc", "4i", 0.3526, 0, 0.2025], ["Si", "2b", 0, 0.5, 0], ["O", "2d", 0, 0.5, 0.5], ["O", "4i", 0.1721, 0, 0.8433], ["O", "4i", 0.2025, 0, 0.3225]], "relaxed_in": "r²SCAN", "starting_structure": "a guess, made by putting other elements into a known structure and scaling its cell", "slab": {"atoms": 66, "thickness_A": 15.2, "surface_cell": {"a": 6.98, "b": 9.46, "gamma": 109.8}}}, "ground_state": {"method": "r²SCAN", "program": "dft", "energy_above_hull_meV_per_atom": 429, "magnetic_order": "none"}, "notes_on_the_results": {"notes": ["Relaxed in a learned potential, the crystal would itself distort in this face's cell. That may have lowered the surface energy by up to 0.47 J/m², so it isn't given as a value. The slab's free planes may have distorted too, so its other values are less sure.", "Relaxing forms new Sc–O bonds of 2.10 Å in place of severed ones.", "It moves Sc atoms by up to 2.3 Å, so the values are of a face that has rearranged, and may no longer end as it was cut.", "Another cut of this face, which the learned potential puts about as low or lower, wasn't calculated to the end or failed a check.", "The remaining notes are on the crystal's structure and ground state.", "The crystal's relaxation moved far from the starting structure."]}, "run_times": {"this_property": ["The learned potential PET-OMat, first guess at the structure, which DFT may not use (11 atoms): 9 s on 4 vCPUs (AMD EPYC).", "The learned potential PET-OMat, screening and relaxations of candidate slabs, 3 runs (at most 112 atoms): from 2.9 min (1 face) to 9.7 min (15 faces) on 16 vCPUs (AMD EPYC), summing to 16 min.", "r²SCAN relaxation in a fixed cell, 5 runs (cell with vacuum): from 67 s (55 atoms, 24 k-points, 7 steps) to 6.1 min (66 atoms, 24 k-points, 6 steps) on 16 vCPUs (Intel Xeon), summing to 13 min.", "r²SCAN single point, 10 runs: from 29 s (11 atoms, 1,280 k-points) to 4.0 min (66 atoms, 48 k-points, cell with vacuum) on 16 vCPUs, summing to 17 min.", "Together these used 12 vCPU-hours.", "These runs were for 5 cuts of its faces together."]}}